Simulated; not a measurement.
{"property": "capture of carriers at a defect's level", "host": "wurtzite GaN", "formula": "GaN", "space_group": "P6_3mc", "defect": "As on a site of N next to an interstitial F", "symbol": "As_N–F_i", "level": "(+3/+2)", "series": ["Capture at the levels of As_N–F_i in wurtzite GaN", "Capture at the (+3/+2) level of As_N in wurtzite GaN, alone and with a neighbouring defect", "Capture at the (+3/+2) level of F_i in wurtzite GaN, alone and with a neighbouring defect"], "method": "Every value is calculated by DFT, and not measured, in our plane-wave PAW DFT code. Each is under its method's name: the screened hybrid HSE06; DD-r²SCAN, which is r²SCAN with a share of 1/ε∞ = 0.184 of unscreened exact exchange; the middle-range hybrid HISS; or plain r²SCAN, whose gap is too narrow. The cell has 156 sites, on r²SCAN's lattice, with one mean-value k-point and smooth cutoffs centred on 510 eV (HSE06 and HISS) and 570 eV (DD-r²SCAN and r²SCAN). Each charge's start came from a search of many sites, shapes and spins in r²SCAN and HSE06, on an earlier build. HSE06 relaxed those starts. To find two states that a downhill path joins, one charge's structure is then given the other charge and relaxed. Each method relaxed both states at those spins, and followed each along the line through the minima, with closed shells kept unpolarised. Lower electronic states were searched for at both minima's structures, and not at the other points. The points take a looser SCF tolerance than the default, which moved a test's energy by under 0.2 meV. Where the carrier leaves its orbital on the defect, the difference of the two curves is extended as a straight line. Levels have Kumagai and Oba's correction (Phys. Rev. B 89, 195205), and count from that method's own band edges. The ions beyond the cell are added, as a second vibration that a point charge displaces, to the relaxation energies, Huang–Rhys factors, light, barriers and cross-sections. Cross-sections follow Alkauskas, Yan and Van de Walle (Phys. Rev. B 90, 075202), on each method's anharmonic curves. All take HSE06's electron–phonon coupling with the bands within 26 meV of the edge, uncorrected for the cell's charge, and a point charge's Sommerfeld factor at HSE06's harmonic mean mass. That analysis is by our own code. There is no spin–orbit coupling, dispersion term, vibrational entropy or narrowing of the gap by vibrations.", "lab_check": {"result": "This kind missed most of the marks that were set before it was compared with measurements. Only its levels passed. The figures are HSE06's, mostly for Si, Ge and GaN, and no gate oxide or silicon nitride was checked.", "levels": "Passed in HSE06 and DD-r²SCAN, and missed in the other two. 55 of 57 were found, and missed by 0.13 eV on average (10% of the gap), and by up to 0.67. DD-r²SCAN's missed by 0.13, HISS's by 0.18 and r²SCAN's by 0.28. Differences within a host missed by 0.14 eV, which is 90% of their mean size, though those over 0.2 eV had the right sign in 93% of pairs. The only three in oxides (Ga₂O₃ and ZnO) were all about 0.4 eV too shallow (34 to 71% of their depth). HSE06's gaps of GaN and AlN are 8% too narrow, and the other hybrids' 5 to 16% too wide. Oxides' gaps may be further off.", "relaxation_energies": "Missed. 20 were too large by 0.17 eV on average (53% of the measured mean), as an offset and not a factor, and the other hybrids' were larger still. In GaN about 0.07 eV of that comes from how the measured ones are defined. Changes within a host were good to 28%, and those over 0.1 eV had the right sign in 96% of pairs. Ten phonon energies were 37% too low, largely as they leave out the ions beyond the cell.", "light": "Missed. All 16 energies were too low, by 0.45 eV on average (17%; DD-r²SCAN's missed by 12% and HISS's by 11%) and by up to 1.3 in ZnO, though changes over 0.2 eV within a host all had the right sign. Ten widths in GaN were within 11% on average, but their order was unreliable.", "cross_sections": "Missed badly. 30 of 44 got a value. The 16 that release under three times their relaxation energy were off by a median factor of 10, and by up to 10⁵. The other 14 were off by a median factor of about 6,000, and by up to 10¹⁰ or more, nearly all too low, as were all 7 at attractive centres.", "barriers": "Missed. The cross-sections' own had a value for only 11, which missed by 0.02 eV on average, or as much as their size. Of the 16 classical barriers on the curves, 8 were under 0.1 eV, and the rest were 0.12 to 2.3 eV. So a high barrier or a small cross-section here doesn't show that the real capture is slow."}, "known_error": "A random sample, of 69 levels of 25 defects, was repeated in HSE06 in a cell about twice as large, at one k-point. In gaps over 2 eV the levels moved by 0.3% of the gap on average, the relaxation energies by 1.5% of their mean and the barriers by 5% of theirs. In narrower gaps those were 1.3%, 7% and 27%, the last mostly in a few cases. Cross-sections typically moved under twofold, but at worst by over 10⁵ (in Ge). By the later, fuller set of those repeats, about one in nine distances between the minima, and one in seven Huang–Rhys factors, moved by 10% or more. Searching 26 crossings in all coordinates changed their barriers by about 20% of their mean, and lowered 5 by over 0.1 eV. In a small cell, VASP's HSE06 repeated 172 sums of the two relaxation energies to 0.3% of their mean in the wider gaps, and to 0.5% in the narrower. In one more it ended in another electronic state, and was 55% higher. A barrier that rests on an extended curve is rough. Searching 61 defects again, with three times the random moves, found a lower state at 7 of their 183 stable charges (4%).", "definitions": "Q is the mass-weighted distance along the straight line from the higher charge's minimum (x = 0) to the lower's (x = 1). A charge's relaxation energy is its energy at the other's structure above its own minimum. Its phonon energy is from the cell's curvature along Q about that minimum, and its Huang–Rhys factor counts the phonons in its relaxation. A barrier on the curves is the least classical energy at which the two states meet, with the carrier at its band's edge. Tunnelling or a crossing off the line can make a real activation energy far lower, and a repulsive centre's field adds to it. Marcus's is (released − λ)²/4λ, for the mean relaxation energy λ, where the two are within twofold. A capture is inverted if it releases more than the final charge's relaxation energy. Light's energies are vertical ones, between the level and that band's edge. They're given where they lie in the gap and both charges keep the carrier on the defect, and don't show that it glows. A width is at half height, for a Gaussian. It takes one vibration along the line for all those in the cell, and so is narrower than they would give wherever soft and stiff ones both take part. A cross-section is for direct capture by many phonons alone, into one final structure, and is the coefficient over √(3kT/m), with the density-of-states mass. It leaves out capture through excited or hydrogen-like states, other vibrations, Auger capture and light, so a real one can be far larger. The carrier is taken to be in its band, though many oxides trap holes by themselves. A host's atom between the sites, with an empty site beside it, has sometimes just swung aside by about 1 Å, with its bonds whole. A small v is a vacancy.", "notes_with_values_in_HSE06_unless_they_name_another_method": ["Some of these results are doubtful; see the notes after them."], "band_gap_eV": {"HSE06": 3.21, "DD-r²SCAN": 3.69, "HISS": 4.06, "r²SCAN": 2.36}, "level_above_valence_band_eV": {"HSE06": 1.05, "DD-r²SCAN": 1.17, "HISS": 1.42, "r²SCAN": 0.39}, "distance_between_the_minima_u½Å": {"HSE06": 5.97, "DD-r²SCAN": 5.96, "HISS": 5.61, "r²SCAN": 5.93}, "longest_move_of_an_atom_Å": {"HSE06": 0.45, "DD-r²SCAN": 0.45, "HISS": 0.43, "r²SCAN": 0.46}, "part_of_each_relaxation_energy_from_ions_beyond_the_cell_eV": 0.14, "states": [{"charge": 3, "net_spin_μB": 0, "structure_in_HSE06": "One As lies between the sites, with 2 N at 1.88 to 2.02 Å, 3 Ga at 2.24 to 2.57 Å and 1 F at 2.41 Å. One F lies 0.77 Å from a 4-fold site of N, with 2 Ga at 1.91 to 2.03 Å and 1 As at 2.41 Å. Those two atoms are 2.41 Å apart. Of the host's other atoms, these have drawn apart: Ga–N from 1.95 to 2.78 Å.", "relaxation_energy_eV": {"HSE06": 1.23, "DD-r²SCAN": 1.24, "HISS": 1.4, "r²SCAN": 1.0}, "phonon_energy_meV": {"HSE06": 24, "DD-r²SCAN": 25, "HISS": 31, "r²SCAN": 21}, "Huang_Rhys_factor": {"HSE06": 46.0, "DD-r²SCAN": 45.0, "HISS": 43.0, "r²SCAN": 42.0}}, {"charge": 2, "net_spin_μB": 1, "structure_in_HSE06": "One As lies between the sites, with 1 N at 1.89 Å, 5 Ga at 2.20 to 2.70 Å and 1 F at 2.29 Å. One F lies 0.90 Å from a 4-fold site of N, with 2 Ga at 1.88 to 2.18 Å and 1 As at 2.29 Å. Those two atoms are 2.29 Å apart. Of the host's other atoms, these have drawn apart: Ga–N from 1.95 to 2.80 Å.", "relaxation_energy_eV": {"HSE06": 1.95, "DD-r²SCAN": 2.07, "HISS": 2.28, "r²SCAN": 1.84}, "phonon_energy_meV": {"HSE06": 23, "DD-r²SCAN": 24, "HISS": 30, "r²SCAN": 22}, "Huang_Rhys_factor": {"HSE06": 79.0, "DD-r²SCAN": 81.0, "HISS": 74.0, "r²SCAN": 77.0}}], "electron_capture": {"reaction": "As_N–F_i(+3) + e⁻ → As_N–F_i(+2)", "centre": "attractive", "energy_released_eV": {"HSE06": 2.17, "DD-r²SCAN": 2.52, "HISS": 2.64, "r²SCAN": 1.97}, "barrier_rests_on_an_extended_curve_in": "HSE06, DD-r²SCAN, HISS and r²SCAN", "barrier_on_the_curves_eV": {"HSE06": 0.0, "DD-r²SCAN": 0.05, "HISS": 0.01, "r²SCAN": 0.0}, "Marcus's_barrier_eV": {"HSE06": 0.05, "DD-r²SCAN": 0.11, "HISS": 0.09, "r²SCAN": 0.05}, "emitted_light_eV": {"HSE06": 0.22, "DD-r²SCAN": 0.45, "HISS": 0.36, "r²SCAN": 0.13}, "absorbed_light_that_frees_the_carrier_eV": {"HISS": 4.05}, "direct_multiphonon_cross_section_at_300_K_cm²": {"HSE06": 2.9e-14, "DD-r²SCAN": 7.9e-15, "HISS": 1.8e-14, "r²SCAN": 3.1e-14}, "its_range_among_the_hybrids_in_decades": 0.6, "in_HSE06": {"coupling_eV_per_u½Å": 0.0069, "coupling_taken_at": "As_N–F_i(+2)", "Sommerfeld_factor_at_300_K": 22.0, "coefficient_at_300_K_cm³_per_s": 7.6e-07, "cross_section_cm²": {"150 K": 6.3e-14, "450 K": 1.8e-14}, "its_activation_energy_near_300_K_eV": -0.03}}, "hole_capture": {"reaction": "As_N–F_i(+2) + h⁺ → As_N–F_i(+3)", "centre": "repulsive", "energy_released_eV": {"HSE06": 1.05, "DD-r²SCAN": 1.17, "HISS": 1.42, "r²SCAN": 0.39}, "barrier_on_the_curves_eV": {"HSE06": 0.02, "DD-r²SCAN": 0.0, "HISS": 0.0}, "Marcus's_barrier_eV": {"HSE06": 0.05, "DD-r²SCAN": 0.04, "HISS": 0.02, "r²SCAN": 0.19}, "absorbed_light_that_frees_the_carrier_eV": {"HSE06": 3.0, "DD-r²SCAN": 3.24, "HISS": 3.7, "r²SCAN": 2.23}, "doubts_on_the_cross_section": "The coupling was taken at a minimum beyond the stretch over which the curves follow one orbital, so it may be another orbital's. A point charge overstates the repulsion of so heavy or weakly screened a carrier.", "direct_multiphonon_cross_section_at_300_K_cm²": {"HSE06": 1.1e-19, "DD-r²SCAN": 1.8e-19, "HISS": 1.7e-19, "r²SCAN": 2e-22}, "its_range_among_the_hybrids_in_decades": 0.2, "in_HSE06": {"coupling_eV_per_u½Å": 0.0045, "coupling_taken_at": "As_N–F_i(+3)", "Sommerfeld_factor_at_300_K": 7.2e-05, "coefficient_at_300_K_cm³_per_s": 1.1e-12, "cross_section_cm²": {"150 K": 6.3e-21, "450 K": 3.8e-19}, "its_activation_energy_near_300_K_eV": 0.09}}, "agreement_between_methods": {"the_level_lies": {"in the gap's lower half": "HSE06, DD-r²SCAN, HISS and r²SCAN"}, "the_lower_barrier_on_the_curves_is": {"neither, within 0.05 eV or both too high": "HSE06 and HISS", "the hole's": "DD-r²SCAN", "the electron's": "r²SCAN"}, "the_electron's_capture_is": {"inverted": "HSE06, DD-r²SCAN, HISS and r²SCAN"}, "the_hole's_capture_is": {"not inverted": "HSE06, DD-r²SCAN and r²SCAN", "inverted": "HISS"}, "range_of_λ_among_the_hybrids_as_percent_of_its_mean": 15}, "atoms_in_HSE06": {"orbital_that_takes_the_carrier": "By Löwdin's projections at x = 0.5 and one k-point, which can make like atoms differ, it has 44% on As1 (mostly p), 15% on N2 (mostly p) and 7% on N3 (mostly p), and 3% on the half of the atoms that is furthest from the defect.", "bonds_and_near_distances_that_change_most_Å_from_+3_to_+2": ["N2–As1 2.018 → 2.768", "Ga2–As1 2.929 → 2.573", "Ga6–N2 2.308 → 1.959", "Ga4–As1 2.481 → 2.684", "Ga4–N2 2.149 → 1.984", "Ga2–F1 2.025 → 2.177"], "columns": "atom | place at x = 0, in Å from the defect's middle | move to x = 1, in Å | moments at x = 0 and 1, in μB | Bader charges likewise", "nearest_atoms": ["As1 | 0.49 -1.03 -0.39 | 0.05 0.20 0.40 | 0.00 0.42 | 0.61 0.16", "F1 | -0.49 1.03 0.39 | -0.09 0.13 -0.14 | 0.00 0.03 | -0.83 -0.83", "N1 | 1.47 -2.58 0.04 | -0.04 0.07 0.04 | 0.00 0.04 | -1.62 -1.61", "Ga1 | -2.26 1.41 0.99 | -0.03 0.01 -0.01 | 0.00 0.00 | 1.75 1.74", "N2 | -0.38 -1.59 -2.12 | -0.04 -0.07 -0.33 | 0.00 0.09 | -1.60 -1.64", "Ga2 | 1.42 1.38 0.98 | 0.05 -0.03 0.00 | 0.00 0.06 | 1.73 1.66", "Ga3 | -0.91 -1.75 1.22 | -0.07 -0.02 0.10 | 0.00 0.03 | 1.35 1.35", "Ga4 | 1.46 -2.69 -1.95 | -0.19 0.14 0.04 | 0.00 0.01 | 1.67 1.69", "Ga5 | -0.39 0.39 -2.35 | 0.04 -0.15 0.27 | 0.00 0.04 | 1.64 1.63", "N3 | 2.85 0.31 0.28 | 0.09 0.01 -0.03 | 0.00 0.12 | -1.65 -1.63", "Ga6 | -0.38 -1.61 -4.43 | -0.03 0.00 0.02 | 0.00 0.01 | 1.66 1.69"]}, "curves_in_HSE06": {"columns": "x | Q in u½Å | the cell's energy in eV above its own minimum, of As_N–F_i(+3) | of As_N–F_i(+2). Brackets mark a point that the curve leaves out, as one charge's electrons are changing their state there or before it, and a dash one that wasn't obtained.", "points": ["-0.67 | -4.01 | 2.680 | –", "-0.55 | -3.25 | 1.465 | –", "-0.40 | -2.37 | 0.633 | –", "-0.30 | -1.77 | 0.307 | (2.289)", "0.00 | 0.00 | 0.000 | (1.808)", "0.25 | 1.49 | 0.113 | 1.104", "0.50 | 2.98 | 0.360 | 0.520", "0.75 | 4.47 | 0.682 | 0.137", "1.00 | 5.97 | 1.088 | 0.000", "1.26 | 7.49 | 1.643 | 0.164", "1.48 | 8.85 | 2.325 | 0.624", "1.71 | 10.18 | (3.251) | 1.429", "1.93 | 11.49 | (4.514) | 2.635"]}, "host_crystal": {"primitive_cell_Å": ["3.1839 0.0000 0.0000", "-1.5920 2.7574 0.0000", "0.0000 0.0000 5.1846"], "supercell_matrix": [[3, -1, 1], [-2, -3, 2], [1, -2, -2]], "nearest_image_Å": 12.6, "means_over_directions_in_r²SCAN": {"optical_permittivity": 5.43, "static_permittivity": 9.95, "mean_longitudinal_optical_phonon_meV": 91}, "masses_of_one_band_and_valley_in_HSE06": {"electron": {"density_of_states": 0.2, "harmonic_mean": 0.2}, "hole": {"density_of_states": 1.4, "harmonic_mean": 0.51}}}, "notes_on_the_results": {"notes_with_values_in_HSE06_unless_they_name_another_method": ["In As_N–F_i(+3), As has left its site.", "The search for starts, in HSE06 or r²SCAN, met a state a little under its own lowest As_N–F_i(+3), at this charge or another, in which the host had rearranged further or another defect had formed. That state wasn't taken as a start.", "In As_N–F_i(+2), As has left its site.", "As_N–F_i(+2) is never the lowest charge (a negative U), by at least 0.28 eV: +3 and +1 are equal at 0.78 eV from the valence band's edge.", "In HSE06, HISS and r²SCAN the carrier changes its orbital on the defect between the minima. The curves keep to one orbital, so barriers beyond that change are less sure."]}, "run_times": ["HSE06 relaxation and search for lower electronic states in our DFT code, 3 runs (157 atoms): 20 to 28 s each on one H100.", "HSE06 in our DFT code: both charges' relaxations, the points of both curves, and the searches for lower electronic states (157 atoms): 215 s on one H100.", "HSE06 relaxation of the perfect supercell, and band edges in the primitive cell, in our DFT code (156 atoms): 16 s on one H200.", "HSE06 electron–phonon couplings with the band edges in our DFT code (157 atoms): 126 s on one H100.", "DD-r²SCAN in our DFT code: both charges' relaxations, the points of both curves, and the searches for lower electronic states (157 atoms): 274 s on one H100.", "DD-r²SCAN relaxation of the perfect supercell, and band edges in the primitive cell, in our DFT code (156 atoms): 23 s on one H200.", "HISS in our DFT code: both charges' relaxations, the points of both curves, and the searches for lower electronic states (157 atoms): 283 s on one H100.", "HISS relaxation of the perfect supercell, and band edges in the primitive cell, in our DFT code (156 atoms): 27 s on one H200.", "r²SCAN in our DFT code: both charges' relaxations, the points of both curves, and the searches for lower electronic states (157 atoms): 1,011 s on 32 vCPUs (AMD EPYC 9755).", "r²SCAN relaxation of the perfect supercell, and band edges in the primitive cell, in our DFT code (156 atoms): 24 s on 32 vCPUs (AMD EPYC)."]}